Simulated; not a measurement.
{"series": "the passivants of one O vacancy (at O149, a vacancy of O) in a stack of amorphous HfO₂ on monolayer MoS₂, by the passivant", "what_changes": "the passivant", "about": "These values are gathered from the members' own records, and the series may have further members that aren't given here. A pair of members is compared in the methods that have both. The methods disagree on it if two put it in opposite orders, each by more than any stated margin, and it's otherwise too close to tell if one is within that margin. Signs are counted likewise. A percentage is null where the mean size is within the margin. Agreement between methods doesn't show that they're right.", "quantities": [{"quantity": "the binding energy against the free atoms or radicals, in eV, with the Fermi level at mid-gap in monolayer MoS₂", "methods_and_checks": ["Plane-wave PAW DFT, with waves that fade out about a cutoff of 510 eV and end at 561, the one k-point (¼, ¼, ¼) and 0.01 eV of Gaussian smearing. The meta-GGA r²SCAN and the screened hybrid HSE06 each relaxed all the atoms, at a fixed lattice. In this stack r²SCAN has rVV10 and HSE06 has D3(BJ), and the others have no dispersion. In the model that corrects for periodic images, the sheet has its bulk crystal's permittivities over one layer's spacing, and a further 0.6 Å of vacuum, with smoothed edges, parts it from the insulator on each side. That width was fitted to the far atoms' potentials in 58 charged states of such stacks with glasses, and in five with h-BN. The learned potential PET-MAD proposed the forms. Each defect is in its lowest held charge, and a group such as OH is whole unless a note says otherwise. A layer's band edges are calculated apart, in the same functional on a k-mesh, and lined up by the potential at its inner atoms. They are the bulk material's, and lack a thin layer's confinement, though a monolayer's are those of the lone sheet. A crystal's have r²SCAN's shift from spin–orbit coupling, which nothing else has, and a glass's lie in the tails of its bands. Against 10 measured activation energies of H₂'s reaction with dangling bonds and of the H's loss, with zero-point terms, HSE06 was 0.35 eV off on average (16% of their size). That missed our marks, but beat predicting no change between like cases. The others' mean misses were: HISS 0.36 eV (17%), r²SCAN 0.39 eV (18%). At the Si and Ge of a channel, its barriers counted from H₂ in the gas were on average 0.33 eV too low (21%), and its energies to free an H atom 0.48 eV too high (18%). Some of the measured barriers count from H₂ dissolved in the oxide, which could move that first error by 0.1 eV (6%) either way. Those are all in Si, SiGe, SiC or SiO₂, and no other material's, passivant's or step's energy was checked. r²SCAN's anharmonic X–H stretches were on average 2.6% from 12 measured ones, some of them on free surfaces. That failed our check, as it did no better between like cases than predicting no change. Against 10 measured levels of dangling bonds at Si and SiC under SiO₂, HSE06 was 0.58 eV off on average (28% of the gap). That failed our check, as it did no better between like cases than predicting no change. On Si its +1/0 levels were on average 0.31 eV too low (28%), and its 0/−1 levels 0.13 eV too high (12%). On SiC those of a C adatom over a second-layer C, which may not be the measured centre, were 2.01 eV too high (62%). Against 46 measured levels of main-group defects in bulk crystals, placed in the middle of such stacks' channels, HSE06 gave a value for 43, and was 0.13 eV off on average (7% of the gap). That missed our marks, but beat predicting no change between like cases. Against 24 measured levels of transition metals placed likewise, HSE06 was 0.18 eV off on average (13% of the gap). That passed our check. Against 9 measured levels in insulators, which are less surely assigned, HSE06 gave a value for 7, and was 0.54 eV off on average (8% of the insulator's calculated gap), mostly too low. That missed our marks, but beat predicting no change between like cases. Against 36 measured valence offsets at insulators, HSE06 was 0.73 eV off on average (36% of their size), mostly too low. That missed our marks, but beat predicting no change between like cases. HSE06's isotropic hyperfine couplings were a median of 22% from 9 measured ones. That missed our marks, but beat predicting no change between like cases."], "members": [{"member": "F", "note": "At mid-gap HSE06 has the charge +2 when bare, and +1 with the passivant. Bare: In HSE06's charge +2 every held start rebonded, so that the defect left the site at which it was made, or spread into the glass.", "HSE06": 3.97, "HISS": 3.84, "r²SCAN": 4.48}, {"member": "H", "note": "At mid-gap HSE06 has the charge +2 when bare, and +3 with the passivant. In HSE06's charge +3 the passivant has left the vacancy's neighbours, and bonds only to O165. The vacancy has itself moved or spread, so that charge's energies and levels include a rearrangement, which the bare defect's may lack. In HSE06's charge +2 the passivant has left the vacancy's neighbours, and bonds only to S3. The vacancy has itself moved or spread, so that charge's energies and levels include a rearrangement, which the bare defect's may lack. Bare: In HSE06's charge +2 every held start rebonded, so that the defect left the site at which it was made, or spread into the glass. With the passivant: In HSE06's charge +3 and +2 every held start rebonded, so that the defect left the site at which it was made, or spread into the glass. A level to a charge that stayed includes that rearrangement, which needn't be undone when the carrier returns.", "HSE06": 3.61, "HISS": 3.69, "r²SCAN": 3.31}], "agreement": {"margin": 0.05, "all methods": {"on_each_member's_sign": {"agree": 2, "disagree": 0}, "on_each_pair's_order": {"agree": 1, "disagree": 0}}, "HISS against HSE06": {"on_each_member's_sign": {"agree": 2, "disagree": 0}, "on_each_pair's_order": {"agree": 1, "disagree": 0}, "mean_difference": -0.025, "mean_absolute_difference_as_percent_of_the_mean_size": 2.8, "mean_absolute_difference_in_changes_between_members_as_percent_of_their_mean_size": 58.3}, "r²SCAN against HSE06": {"on_each_member's_sign": {"agree": 2, "disagree": 0}, "on_each_pair's_order": {"agree": 1, "disagree": 0}, "mean_difference": 0.105, "mean_absolute_difference_as_percent_of_the_mean_size": 10.7, "mean_absolute_difference_in_changes_between_members_as_percent_of_their_mean_size": 225.0}}}, {"quantity": "the energy that passivation takes up, in eV, with atoms exchanged with their elements and the Fermi level at mid-gap in monolayer MoS₂", "methods_and_checks": ["Plane-wave PAW DFT, with waves that fade out about a cutoff of 510 eV and end at 561, the one k-point (¼, ¼, ¼) and 0.01 eV of Gaussian smearing. The meta-GGA r²SCAN and the screened hybrid HSE06 each relaxed all the atoms, at a fixed lattice. In this stack r²SCAN has rVV10 and HSE06 has D3(BJ), and the others have no dispersion. In the model that corrects for periodic images, the sheet has its bulk crystal's permittivities over one layer's spacing, and a further 0.6 Å of vacuum, with smoothed edges, parts it from the insulator on each side. That width was fitted to the far atoms' potentials in 58 charged states of such stacks with glasses, and in five with h-BN. The learned potential PET-MAD proposed the forms. Each defect is in its lowest held charge, and a group such as OH is whole unless a note says otherwise. A layer's band edges are calculated apart, in the same functional on a k-mesh, and lined up by the potential at its inner atoms. They are the bulk material's, and lack a thin layer's confinement, though a monolayer's are those of the lone sheet. A crystal's have r²SCAN's shift from spin–orbit coupling, which nothing else has, and a glass's lie in the tails of its bands. Against 10 measured activation energies of H₂'s reaction with dangling bonds and of the H's loss, with zero-point terms, HSE06 was 0.35 eV off on average (16% of their size). That missed our marks, but beat predicting no change between like cases. The others' mean misses were: HISS 0.36 eV (17%), r²SCAN 0.39 eV (18%). At the Si and Ge of a channel, its barriers counted from H₂ in the gas were on average 0.33 eV too low (21%), and its energies to free an H atom 0.48 eV too high (18%). Some of the measured barriers count from H₂ dissolved in the oxide, which could move that first error by 0.1 eV (6%) either way. Those are all in Si, SiGe, SiC or SiO₂, and no other material's, passivant's or step's energy was checked. r²SCAN's anharmonic X–H stretches were on average 2.6% from 12 measured ones, some of them on free surfaces. That failed our check, as it did no better between like cases than predicting no change. Against 10 measured levels of dangling bonds at Si and SiC under SiO₂, HSE06 was 0.58 eV off on average (28% of the gap). That failed our check, as it did no better between like cases than predicting no change. On Si its +1/0 levels were on average 0.31 eV too low (28%), and its 0/−1 levels 0.13 eV too high (12%). On SiC those of a C adatom over a second-layer C, which may not be the measured centre, were 2.01 eV too high (62%). Against 46 measured levels of main-group defects in bulk crystals, placed in the middle of such stacks' channels, HSE06 gave a value for 43, and was 0.13 eV off on average (7% of the gap). That missed our marks, but beat predicting no change between like cases. Against 24 measured levels of transition metals placed likewise, HSE06 was 0.18 eV off on average (13% of the gap). That passed our check. Against 9 measured levels in insulators, which are less surely assigned, HSE06 gave a value for 7, and was 0.54 eV off on average (8% of the insulator's calculated gap), mostly too low. That missed our marks, but beat predicting no change between like cases. Against 36 measured valence offsets at insulators, HSE06 was 0.73 eV off on average (36% of their size), mostly too low. That missed our marks, but beat predicting no change between like cases. HSE06's isotropic hyperfine couplings were a median of 22% from 9 measured ones. That missed our marks, but beat predicting no change between like cases."], "members": [{"member": "F", "note": "At mid-gap HSE06 has the charge +2 when bare, and +1 with the passivant. Bare: In HSE06's charge +2 every held start rebonded, so that the defect left the site at which it was made, or spread into the glass.", "HSE06": -3.19, "HISS": -3.19, "r²SCAN": -3.61}, {"member": "H", "note": "At mid-gap HSE06 has the charge +2 when bare, and +3 with the passivant. In HSE06's charge +3 the passivant has left the vacancy's neighbours, and bonds only to O165. The vacancy has itself moved or spread, so that charge's energies and levels include a rearrangement, which the bare defect's may lack. In HSE06's charge +2 the passivant has left the vacancy's neighbours, and bonds only to S3. The vacancy has itself moved or spread, so that charge's energies and levels include a rearrangement, which the bare defect's may lack. Bare: In HSE06's charge +2 every held start rebonded, so that the defect left the site at which it was made, or spread into the glass. With the passivant: In HSE06's charge +3 and +2 every held start rebonded, so that the defect left the site at which it was made, or spread into the glass. A level to a charge that stayed includes that rearrangement, which needn't be undone when the carrier returns.", "HSE06": -1.35, "HISS": -1.43, "r²SCAN": -0.97}], "agreement": {"margin": 0.05, "all methods": {"on_each_member's_sign": {"agree": 2, "disagree": 0}, "on_each_pair's_order": {"agree": 1, "disagree": 0}}, "HISS against HSE06": {"on_each_member's_sign": {"agree": 2, "disagree": 0}, "on_each_pair's_order": {"agree": 1, "disagree": 0}, "mean_difference": -0.04, "mean_absolute_difference_as_percent_of_the_mean_size": 1.8, "mean_absolute_difference_in_changes_between_members_as_percent_of_their_mean_size": 4.3}, "r²SCAN against HSE06": {"on_each_member's_sign": {"agree": 2, "disagree": 0}, "on_each_pair's_order": {"agree": 1, "disagree": 0}, "mean_difference": -0.02, "mean_absolute_difference_as_percent_of_the_mean_size": 17.6, "mean_absolute_difference_in_changes_between_members_as_percent_of_their_mean_size": 43.5}}}]}